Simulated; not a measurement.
{"formula": "CaNi4Sn2", "space_group": "I4/mcm", "property": "dilute substitutional solute", "of": {"solute": "Cu"}, "method": {"name": "r²SCAN supercell, relaxed in a fixed cell and corrected for its strain", "program": "dft", "known_error": "In pure non-magnetic metals, plain r²SCAN missed 22 measured heats of solution by 0.13 eV on average and up to 0.5, 32 changes of volume by 0.6 Å³ and up to 3.8, with transition metals' the worst, and 18 bindings with a vacancy by 0.07 eV and up to 0.2, and all three heats at saturation were 0.3 to 0.7 eV too high; no compound was checked."}, "notes": ["One atom of Cu took the place of one of Ni or Sn or Ca in a supercell of 56 atoms that repeats every 10.8 Å, and the atoms were relaxed in the fixed cell. Each of three unlike sites was calculated.", "The values leave out spin–orbit coupling."], "caution": "Some of these results are doubtful; see the notes after them.", "structure": {"cell": {"a": 7.652, "c": 7.774}, "sites": [["Ca", "4a", 0, 0, 0.25], ["Ni", "16l", 0.1388, 0.6388, 0.1645], ["Sn", "8h", 0.341, 0.841, 0]], "relaxed_in": "r²SCAN", "starting_structure": "a calculated one from the Materials Project"}, "values": {"replaces": "Ni", "heat_of_solution_from_its_element_eV": 0.07, "chemical_potential_of_the_replaced_atom_for_that_heat_from_its_element_eV": -0.07, "heat_of_solution_at_saturation_eV": 0.07, "change_of_volume_Å3_per_solute_atom": 2.0}, "ground_state": {"method": "r²SCAN", "program": "dft", "energy_above_hull_meV_per_atom": 0, "magnetic_order": "none"}, "notes_on_the_results": {"notes": ["Its heat of solution on Ni is 0.07 eV, counted from fcc Cu (space group Fm-3m). That is for the growth of the host that favours the solute most, with a chemical potential, counted from the element at 0 K, of −0.07 eV for Ni, in equilibrium with solid Ni₃Sn₂ from the Materials Project and solid CaSn from the Materials Project. The heat would be 0.71 eV on Sn and 1.65 eV on Ca, in the growth that favours each. So those differences needn't be site preferences. The Cu prefers the site of Ni to that of Sn by 0.93 eV where the host is grown poorest in Ni, the site of Ni to that of Sn by 0.57 eV where it is poorest in Sn, and the site of Ni to that of Sn by 0.75 eV where it is poorest in Ca. None of the compounds of Cu that were calculated would form first in that growth, so the heat at saturation is the same. The higher the heat at saturation, the less dissolves.", "With the Cu on Ni, relaxing moves the nearest atoms: 5 Ni by 0.01 Å inwards on average; 4 Sn by 0.04 Å outwards. The Cu ends 0.03 Å off the site, and as nearest neighbours has 5 Ni at 2.49 to 3.06 Å, 4 Sn at 2.57 to 2.68 Å and 2 Ca at 3.05 Å. By the cell's stress and the host's bulk modulus, each atom of Cu would swell the crystal by 2.0 Å³, or 12% of a mean atom's volume. The Cu has next to no moment.", "On Sn the Cu would change the volume by −9.4 Å³, and has 8 Ni at 2.44 to 2.54 Å. On Ca it would change the volume by −7.8 Å³, and has 8 Ni at 2.51 to 3.43 Å, 8 Sn at 3.09 to 3.86 Å and 2 Ca at 3.68 to 3.83 Å.", "No site between the atoms was calculated. Each cell was relaxed again after the Cu had been pushed 0.3 Å off its place, so that no symmetry could hold it. That lowered the cell's energy by 0.06 eV for the lone Cu on Ca, and the results above are for that form. A lower form may still have been missed. Zero-point motion and the entropy of vibrations are left out."]}, "run_times": {"this_property": ["Choice of a supercell: 2 s on 16 vCPUs (AMD EPYC).", "r²SCAN single point, 13 runs: from 40 s (56 atoms, 16 k-points, spin-polarised) to 6.7 min (56 atoms, 200 k-points) on 16 vCPUs (AMD EPYC), summing to 33 min.", "r²SCAN relaxation in a fixed cell, 10 runs (56 atoms, 16 k-points): from 23 s (4 steps) to 2.0 min (7 steps) on 16 vCPUs (AMD EPYC), summing to 9.4 min.", "Together these used 11 vCPU-hours.", "Its runs, timed or not, include those on the perfect crystal, but not any shared ones behind its elements' energies and its competing phases."]}}